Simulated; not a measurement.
{"formula": "ZnTi(SO4)3", "space_group": "R3c", "property": "Raman spectrum", "method": {"name": "harmonic modes at Γ, from force constants, Born charges and Raman tensors by perturbation theory in r²SCAN, with Placzek's formula for a powder's areas at 532 nm and 300 K, off resonance", "program": "The DFT code, with our own scripts for the modes, their symmetries and their areas", "known_error": "In our tests on 40 insulators, half of 110 measured Raman lines were met within 1.4%, and nine in ten within 7%; the line of largest area was the one that is measured strongest in 8 of 10 crystals (whose spectra we took from memory), and no efficiency was set against a measured one."}, "notes": ["Strongest means of largest area. Widths aren't calculated, and a narrow line may stand taller.", "Only a few kinds of bond are examined in naming a mode's motion, so it may also stretch others.", "Polar modes are given at their transverse frequencies, with only the Raman area that is scattered within about 15 cm⁻¹ of those. Their longitudinal and oblique waves scatter at other frequencies, and are left out of the lines, the total and the shares.", "Stability away from Γ wasn't calculated.", "The remaining notes are on the crystal's structure and ground state.", "The gap in r²SCAN is typically 20 to 30% too narrow, by our tests."], "caution": "Some of these results are doubtful; see the notes after them.", "structure": {"cell": {"a": 8.233, "c": 23.544}, "sites": [["Zn", "6a", 0, 0, 0.0058], ["Ti", "6a", 0, 0, 0.2018], ["S", "18b", -0.0035, 0.2861, 0.1033], ["O", "18b", 0.0785, 0.2272, 0.0591], ["O", "18b", 0.0653, 0.2146, 0.7492], ["O", "18b", 0.1208, 0.4772, 0.1209], ["O", "18b", 0.1785, 0.4498, 0.8199]], "relaxed_in": "r²SCAN", "starting_structure": "a calculated one from the Materials Project"}, "values": {"lines_allowed_by_symmetry": 49, "strongest_line_cm-1": 1235, "strongest_line_percent_of_area": 19, "strongest_line_efficiency_1e-9_per_cm_per_sr": 230, "total_efficiency_1e-9_per_cm_per_sr": 1200, "lines": [{"frequency_cm-1": 61, "symmetry": "E", "area_percent_of_strongest": 3, "kinetic_energy_and_motion": "O 85%; turns SO₄ groups"}, {"frequency_cm-1": 88, "symmetry": "E", "area_percent_of_strongest": 2, "kinetic_energy_and_motion": "O 76%"}, {"frequency_cm-1": 110, "symmetry": "A1", "area_percent_of_strongest": 21, "kinetic_energy_and_motion": "O 45%, Zn 34%, S 19%; shifts SO₄ groups"}, {"frequency_cm-1": 112, "symmetry": "E", "area_percent_of_strongest": "<1", "kinetic_energy_and_motion": "O 60%, Zn 23%"}, {"frequency_cm-1": 120, "symmetry": "A1", "area_percent_of_strongest": 13, "kinetic_energy_and_motion": "O 83%; turns SO₄ groups"}, {"frequency_cm-1": 127, "symmetry": "E", "area_percent_of_strongest": 3, "kinetic_energy_and_motion": "O 77%"}, {"frequency_cm-1": 129, "symmetry": "E", "area_percent_of_strongest": 12, "kinetic_energy_and_motion": "O 62%, Zn 21%"}, {"frequency_cm-1": 136, "symmetry": "E", "area_percent_of_strongest": "<1", "kinetic_energy_and_motion": "O 55%, Zn 26%, S 17%"}, {"frequency_cm-1": 150, "symmetry": "A1", "area_percent_of_strongest": 2, "kinetic_energy_and_motion": "O 64%, S 22%"}, {"frequency_cm-1": 167, "symmetry": "E", "area_percent_of_strongest": 8, "kinetic_energy_and_motion": "O 62%, Zn 20%"}, {"frequency_cm-1": 173, "symmetry": "A1", "area_percent_of_strongest": 16, "kinetic_energy_and_motion": "O 87%; turns SO₄ groups"}, {"frequency_cm-1": 174, "symmetry": "E", "area_percent_of_strongest": 2, "kinetic_energy_and_motion": "O 87%; turns SO₄ groups"}, {"frequency_cm-1": 194, "symmetry": "E", "area_percent_of_strongest": 28, "kinetic_energy_and_motion": "O 67%, Zn 24%; turns SO₄ groups"}, {"frequency_cm-1": 206, "symmetry": "E", "area_percent_of_strongest": 1, "kinetic_energy_and_motion": "O 58%, Ti 29%"}, {"frequency_cm-1": 213, "symmetry": "E", "area_percent_of_strongest": 6, "kinetic_energy_and_motion": "O 64%"}, {"frequency_cm-1": 221, "symmetry": "A1", "area_percent_of_strongest": "<1", "kinetic_energy_and_motion": "O 52%, Ti 22%, Zn 18%"}, {"frequency_cm-1": 252, "symmetry": "E", "area_percent_of_strongest": 5, "kinetic_energy_and_motion": "O 64%, Zn 20%"}, {"frequency_cm-1": 256, "symmetry": "A1", "area_percent_of_strongest": 2, "kinetic_energy_and_motion": "O 72%"}, {"frequency_cm-1": 266, "symmetry": "E", "area_percent_of_strongest": 44, "kinetic_energy_and_motion": "O 89%"}, {"frequency_cm-1": 284, "symmetry": "A1", "area_percent_of_strongest": 9, "kinetic_energy_and_motion": "O 75%, Ti 22%; stretches Ti–O"}, {"frequency_cm-1": 302, "symmetry": "E", "area_percent_of_strongest": 12, "kinetic_energy_and_motion": "O 74%, Ti 19%; stretches Ti–O"}, {"frequency_cm-1": 336, "symmetry": "E", "area_percent_of_strongest": 2, "kinetic_energy_and_motion": "Ti 70%, O 27%"}, {"frequency_cm-1": 408, "symmetry": "E", "area_percent_of_strongest": 2, "kinetic_energy_and_motion": "O 99%; bends SO₄ groups"}, {"frequency_cm-1": 433, "symmetry": "E", "area_percent_of_strongest": "<1", "kinetic_energy_and_motion": "O 96%; bends SO₄ groups"}, {"frequency_cm-1": 444, "symmetry": "A1", "area_percent_of_strongest": 1, "kinetic_energy_and_motion": "O 100%; bends SO₄ groups"}, {"frequency_cm-1": 449, "symmetry": "E", "area_percent_of_strongest": 2, "kinetic_energy_and_motion": "O 98%; bends SO₄ groups"}, {"frequency_cm-1": 457, "symmetry": "E", "area_percent_of_strongest": 6, "kinetic_energy_and_motion": "O 95%; bends SO₄ groups"}, {"frequency_cm-1": 460, "symmetry": "A1", "area_percent_of_strongest": 13, "kinetic_energy_and_motion": "O 96%; bends SO₄ groups"}, {"frequency_cm-1": 563, "symmetry": "E", "area_percent_of_strongest": "<1", "kinetic_energy_and_motion": "O 74%, S 25%; bends SO₄ groups"}, {"frequency_cm-1": 570, "symmetry": "E", "area_percent_of_strongest": 4, "kinetic_energy_and_motion": "O 73%, S 26%; bends SO₄ groups"}, {"frequency_cm-1": 577, "symmetry": "A1", "area_percent_of_strongest": 1, "kinetic_energy_and_motion": "O 75%, S 24%; bends SO₄ groups"}, {"frequency_cm-1": 599, "symmetry": "E", "area_percent_of_strongest": 2, "kinetic_energy_and_motion": "O 55%, S 45%; bends SO₄ groups"}, {"frequency_cm-1": 626, "symmetry": "E", "area_percent_of_strongest": "<1", "kinetic_energy_and_motion": "O 62%, S 29%; bends SO₄ groups"}, {"frequency_cm-1": 627, "symmetry": "A1", "area_percent_of_strongest": "<1", "kinetic_energy_and_motion": "O 62%, S 29%; bends SO₄ groups"}, {"frequency_cm-1": 647, "symmetry": "A1", "area_percent_of_strongest": 4, "kinetic_energy_and_motion": "O 67%, S 33%; bends SO₄ groups"}, {"frequency_cm-1": 648, "symmetry": "E", "area_percent_of_strongest": "<1", "kinetic_energy_and_motion": "O 70%, S 28%; bends SO₄ groups"}, {"frequency_cm-1": 663, "symmetry": "E", "area_percent_of_strongest": 2, "kinetic_energy_and_motion": "O 68%, S 25%; bends SO₄ groups"}, {"frequency_cm-1": 909, "symmetry": "E", "area_percent_of_strongest": 41, "kinetic_energy_and_motion": "O 63%, S 36%; stretches S–O antisymmetrically"}, {"frequency_cm-1": 921, "symmetry": "A1", "area_percent_of_strongest": 5, "kinetic_energy_and_motion": "O 54%, S 43%; stretches S–O antisymmetrically"}, {"frequency_cm-1": 929, "symmetry": "E", "area_percent_of_strongest": 10, "kinetic_energy_and_motion": "O 57%, S 40%; stretches S–O antisymmetrically"}, {"frequency_cm-1": 1006, "symmetry": "E", "area_percent_of_strongest": 2, "kinetic_energy_and_motion": "O 86%; stretches S–O"}, {"frequency_cm-1": 1025, "symmetry": "E", "area_percent_of_strongest": "<1", "kinetic_energy_and_motion": "O 90%; stretches S–O"}, {"frequency_cm-1": 1080, "symmetry": "A1", "area_percent_of_strongest": 14, "kinetic_energy_and_motion": "O 99%; stretches S–O symmetrically"}, {"frequency_cm-1": 1141, "symmetry": "E", "area_percent_of_strongest": 13, "kinetic_energy_and_motion": "O 73%, S 26%; stretches S–O"}, {"frequency_cm-1": 1158, "symmetry": "E", "area_percent_of_strongest": 16, "kinetic_energy_and_motion": "O 70%, S 30%; stretches S–O antisymmetrically"}, {"frequency_cm-1": 1228, "symmetry": "E", "area_percent_of_strongest": 20, "kinetic_energy_and_motion": "O 56%, S 44%; stretches S–O antisymmetrically"}, {"frequency_cm-1": 1235, "symmetry": "A1", "area_percent_of_strongest": 100, "kinetic_energy_and_motion": "O 63%, S 37%; stretches S–O antisymmetrically"}, {"frequency_cm-1": 1265, "symmetry": "E", "area_percent_of_strongest": 22, "kinetic_energy_and_motion": "O 57%, S 43%; stretches S–O antisymmetrically"}, {"frequency_cm-1": 1269, "symmetry": "A1", "area_percent_of_strongest": 43, "kinetic_energy_and_motion": "O 59%, S 41%; stretches S–O antisymmetrically"}], "optical_modes_by_where_symmetry_allows_them": {"Raman and infrared": "16A1 + 33E", "neither Raman nor infrared": "17A2"}, "mean_electronic_permittivity": 3.16}, "ground_state": {"method": "r²SCAN", "program": "dft", "energy_above_hull_meV_per_atom": 0, "magnetic_order": "none"}, "notes_on_the_results": {"notes": ["In the vibration at 1235 cm⁻¹, with the largest move of an atom taken as 0.1 Å, the first-order changes of length include −0.07 to +0.16 Å for S–O (1.44 to 1.50 Å long, and changing most at 1.45), +0.03 to +0.04 Å for Ti–O (1.93 to 1.96 Å long) and −0.08 to −0.02 Å for Zn–O (2.06 to 2.07 Å long).", "For the three strongest lines, the sites with at least 15% of the kinetic energy are: O1 (48%) and S (37%) in the A1 line at 1235 cm⁻¹; O2 (44%) and O4 (35%) in the E line at 266 cm⁻¹; O3 (52%) and S (41%) in the A1 line at 1269 cm⁻¹. An element's sites are numbered in the structure's order.", "With a least direct gap of only 2.90 eV in r²SCAN, the Raman strengths are rough, and in our test a gap of 1.2 eV gave ZnO the wrong strongest line. They grow fast as a gap narrows, so any error in the gap shows in them, and a laser of 2.33 eV that is near the real gap, or above it, gives other strengths, by resonance.", "The remaining notes are on the crystal's structure and ground state.", "The crystal's relaxation moved far from the starting structure."]}, "run_times": {"this_property": ["r²SCAN DFPT Γ-point phonons, permittivity and Born charges with their ground state (34 atoms, 50 k-points, further k-points of its own for the field's response): 4.0 min on 16 vCPUs (Intel Xeon).", "r²SCAN DFPT Raman tensors and χ⁽²⁾ with their ground state (34 atoms, 3×3×3 k-mesh, further k-points of its own for the field's response): 4.7 min on 16 vCPUs (Intel Xeon).", "Together these used 2.3 vCPU-hours."]}}